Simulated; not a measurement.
{"formula": "C6H12ClNO3", "space_group": "P2_1", "property": "electric field gradients and quadrupole couplings", "method": {"name": "r²SCAN+rVV10", "program": "dft", "known_error": "In our tests on 74 crystals, 83 quadrupole couplings of various elements lay typically 10% from the measured ones, and within 25% four times in five, though small ones can be far off."}, "notes": ["The gradients are for atoms at rest. Vzz is the tensor's principal value of largest size. A coupling is the size of eQVzz/h, for the isotope's tabulated quadrupole moment Q (Stone, IAEA, INDC(NDS)-0833, 2021). A site's number counts its element's sites in the structure's order.", "Our tests had no ²H, and no ¹⁴N in a molecule. Where water or a CH₃, NH₃ or NH₄ group turns, a measured coupling is an average, and can be far smaller.", "The remaining notes are on the crystal's structure and ground state.", "In a crystal of molecules, the gap in r²SCAN+rVV10 was typically 35 to 45% narrower than by G₀W₀ in our tests."], "caution": "Some of these results are doubtful; see the notes after them.", "values": {"sites": {"C1": {"Vzz_1e21_V_per_m2": 3.54, "asymmetry": 0.95}, "C2": {"Vzz_1e21_V_per_m2": 3.67, "asymmetry": 0.32}, "C3": {"Vzz_1e21_V_per_m2": 5.01, "asymmetry": 0.12}, "C4": {"Vzz_1e21_V_per_m2": 3.3, "asymmetry": 0.41}, "C5": {"Vzz_1e21_V_per_m2": -1.26, "asymmetry": 0.92}, "C6": {"Vzz_1e21_V_per_m2": 0.92, "asymmetry": 0.34}, "H1": {"Vzz_1e21_V_per_m2": 2.58, "asymmetry": 0.08, "isotope": "2H", "quadrupole_coupling_size_MHz": 0.178, "highest_NQR_line_MHz": 0.137}, "H2": {"Vzz_1e21_V_per_m2": 2.52, "asymmetry": 0.07, "isotope": "2H", "quadrupole_coupling_size_MHz": 0.174, "highest_NQR_line_MHz": 0.134}, "H3": {"Vzz_1e21_V_per_m2": 2.66, "asymmetry": 0.07, "isotope": "2H", "quadrupole_coupling_size_MHz": 0.184, "highest_NQR_line_MHz": 0.141}, "H4": {"Vzz_1e21_V_per_m2": 2.7, "asymmetry": 0.01, "isotope": "2H", "quadrupole_coupling_size_MHz": 0.187, "highest_NQR_line_MHz": 0.14}, "H5": {"Vzz_1e21_V_per_m2": 2.73, "asymmetry": 0.05, "isotope": "2H", "quadrupole_coupling_size_MHz": 0.188, "highest_NQR_line_MHz": 0.144}, "H6": {"Vzz_1e21_V_per_m2": 2.72, "asymmetry": 0.05, "isotope": "2H", "quadrupole_coupling_size_MHz": 0.188, "highest_NQR_line_MHz": 0.143}, "H7": {"Vzz_1e21_V_per_m2": 2.65, "asymmetry": 0.05, "isotope": "2H", "quadrupole_coupling_size_MHz": 0.183, "highest_NQR_line_MHz": 0.14}, "H8": {"Vzz_1e21_V_per_m2": 2.43, "asymmetry": 0.07, "isotope": "2H", "quadrupole_coupling_size_MHz": 0.168, "highest_NQR_line_MHz": 0.129}, "H9": {"Vzz_1e21_V_per_m2": 3.34, "asymmetry": 0.16, "isotope": "2H", "quadrupole_coupling_size_MHz": 0.231, "highest_NQR_line_MHz": 0.183}, "H10": {"Vzz_1e21_V_per_m2": 2.72, "asymmetry": 0.05, "isotope": "2H", "quadrupole_coupling_size_MHz": 0.188, "highest_NQR_line_MHz": 0.143}, "H11": {"Vzz_1e21_V_per_m2": 2.79, "asymmetry": 0.03, "isotope": "2H", "quadrupole_coupling_size_MHz": 0.193, "highest_NQR_line_MHz": 0.146}, "H12": {"Vzz_1e21_V_per_m2": 2.52, "asymmetry": 0.03, "isotope": "2H", "quadrupole_coupling_size_MHz": 0.174, "highest_NQR_line_MHz": 0.132}, "O1": {"Vzz_1e21_V_per_m2": -14.2, "asymmetry": 0.06, "isotope": "17O", "quadrupole_coupling_size_MHz": 8.79, "highest_NQR_line_MHz": 2.64}, "O2": {"Vzz_1e21_V_per_m2": 13.7, "asymmetry": 0.47, "isotope": "17O", "quadrupole_coupling_size_MHz": 8.51, "highest_NQR_line_MHz": 2.45}, "O3": {"Vzz_1e21_V_per_m2": -16.5, "asymmetry": 0.9, "isotope": "17O", "quadrupole_coupling_size_MHz": 10.2, "highest_NQR_line_MHz": 2.75}, "N": {"Vzz_1e21_V_per_m2": 2.67, "asymmetry": 0.12, "isotope": "14N", "quadrupole_coupling_size_MHz": 1.32, "highest_NQR_line_MHz": 1.03}, "Cl": {"Vzz_1e21_V_per_m2": -2.65, "asymmetry": 0.82, "Vzz_axis": "at 79° to the line to its nearest atom, an H", "isotope": "35Cl", "quadrupole_coupling_size_MHz": 5.23, "highest_NQR_line_MHz": 2.89}}}, "structure": {"cell": {"a": 5.611, "b": 10.101, "c": 7.184, "beta": 106.39}, "sites": [["C", "2a", 0.0462, 0, 0.4899], ["C", "2a", 0.055, 0.7982, 0.8825], ["C", "2a", 0.084, 0.9355, 0.8067], ["C", "2a", 0.1373, 0.5828, 0.4397], ["C", "2a", 0.166, 0.5076, 0.2644], ["C", "2a", 0.2797, 0.0174, 0.9468], ["H", "2a", -0.0129, 0.8089, 0.011], ["H", "2a", 0.0533, 0.6806, 0.4021], ["H", "2a", 0.0818, 0.2428, 0.2286], ["H", "2a", 0.1993, 0.5711, 0.152], ["H", "2a", 0.2247, 0.0301, 0.0794], ["H", "2a", 0.2959, 0.1139, 0.8836], ["H", "2a", 0.3181, 0.4363, 0.3101], ["H", "2a", 0.3385, 0.6443, 0.7191], ["H", "2a", 0.3854, 0.7506, 0.0546], ["H", "2a", 0.455, 0.5102, 0.6343], ["H", "2a", 0.4603, 0.9685, 0.9813], ["H", "2a", 0.4843, 0.6634, 0.5431], ["O", "2a", 0.087, 0.0085, 0.3343], ["O", "2a", 0.1664, 0.9174, 0.6293], ["O", "2a", 0.2788, 0.7243, 0.9263], ["N", "2a", 0.3708, 0.6013, 0.5966], ["Cl", "2a", 0.4053, 0.2892, 0.655]], "relaxed_in": "r²SCAN+rVV10", "starting_structure": "a measured one from the Crystallography Open Database"}, "ground_state": {"method": "r²SCAN+rVV10", "program": "dft", "energy_above_hull_meV_per_atom": 146, "magnetic_order": "none"}, "notes_on_the_results": {"notes": ["By Löwdin's projections, Cl's p orbital along the axis of Vzz holds 1.94 electrons, and the two across it 1.87 each on average. These counts move charge from anions to cations, so they compare only between sites with like neighbours, and to about 0.03 electron. In our tests an imbalance of under 0.2 electron followed the gradient poorly.", "Where the asymmetry is near 1, Vzz's sign and axis say little."]}, "run_times": {"this_property": ["r²SCAN+rVV10 single point with electric field gradients (46 atoms, 108 k-points): 13 s on 16 vCPUs (AMD EPYC).", "r²SCAN+rVV10 single point (46 atoms, 108 k-points): 28 s on 16 vCPUs (AMD EPYC).", "Together these used 11 vCPU-minutes."]}}